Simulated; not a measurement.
{"material": "YSi on AlGaAs₂(001)", "family": "semiconductors under one contact", "design": {"semiconductor": "AlGaAs2", "face": "(001)", "contact": "YSi"}, "name": "YSi on AlGaAs₂(001)", "semiconductor": "AlGaAs2", "semiconductor_face": "(001)", "contact": "YSi", "contact_structure": "CrB type", "contact_space_group": "Cmcm", "spin": "none, so any magnetic order is left out", "terminating_element": null, "segregated_element": null, "method": "Periodic cells of alternating semiconductor and contact, each with two interfaces and its own orientation of the contact, which takes the strain. The learned potential PET-MAD chose each cell's endings and arrangement. Our DFT code then relaxed all but the semiconductor's middle in r²SCAN (PAW, 480 eV). A barrier joins r²SCAN's Fermi level to the bulk's HSE06 band edges through the electrostatic potential in that middle, with spin–orbit coupling in the valence edge. It and the interface energy are means of the cell's two interfaces. The interface energy is against the bulk semiconductor and the strained contact, whose strain energy is the learned potential's, at the chemical potentials given, which are in the middle of any range that is left free, and against the pure element for any added atoms. That with no reservoir has each cell at the potentials that favour it least, of those that the two crystals allow with the difference between the two mixed elements held as given. A relaxation has settled once its forces are under 0.12 eV/Å and the next step promises under 0.03 eV, or once they are under 0.35 eV/Å and two steps have gained under 0.03 eV.", "check_against_measurements": {"summary": "The calculated electron barriers were compared with 84 published values, for cleanly laid metals and a few silicides on 16 semiconductors, and their difference between two semiconductors under one contact was 0.42 eV off (root mean square), or 0.38 eV without two partly finished cases. Diamond, SiC, GaN and ZnO were then set aside, as their barriers had been 0.6 to 1.2 eV off in separate checks of changing the contact, and on the other eleven it was 0.30 eV off, against 0.58 eV for predicting none, with barriers that were 0.16 eV too low on average, and nearly 0.4 eV on ZnS, ZnTe and CdTe. The difference between two contacts on one III–V crystal was worse than predicting none, and so was that between two nitrides or other such compounds on Si or Ge. On Ge, counting a later comparison, six of the seven contacts that were calculated under 0.35 eV measure 0.49 to 0.60. The ordered alloys, InAs, GaSb, AlSb, AlP, BP, BAs, BeTe, CdSe, the polar faces of CdS, compound contacts on any of these but Si and Ge, hole barriers, interface energies and the effect of changing the face are unchecked.", "properties": {"electron barrier": {"bar": "missed, with an error in a change of 0.42 eV, against a bar of 0.40 and 1.50 for predicting no change, once two partly finished cases are counted", "least_change_taken_as_resolved": "0.45 eV"}}, "failed": {"a barrier's change between two contacts on one III–V crystal": "an error in a change of 0.22 eV, against a bar of 0.40 and 0.17 for predicting no change", "a barrier's change between two nitrides or other such compounds on Si or Ge": "an error in a change of 0.36 eV, against a bar of 0.40 and 0.26 for predicting no change"}}, "notes": ["arsenic's chemical potential is against its layers as r²SCAN relaxed them, which lie much further apart than in grey arsenic", "every interface is clean and at 0 K; the search lets the outer 3 to 4 Å of each crystal mix, which for a reactive metal can take up most or all of the contact, as that may be only 11 Å thick", "the search is short and can miss the lowest arrangement, and the barriers have no image lowering or band bending", "the k-mesh is shifted to leave out the zone's centre, so states at a band's very edge aren't sampled; a negative barrier means that the Fermi level lies in the band, and its size is rough", "VASP supplied the band edges' small steps from the k-mesh to the true extrema, and the spin–orbit shift", "the two mixed elements' chemical potentials differ as the energies of formation of AlAs and GaAs do, or as nearly as the contact allows", "AlGaAs₂ is an ordered crystal, which stands for the alloy with equal parts", "a parent compound's calculated gap is 0.2 to 0.4 eV too narrow, so this crystal's is probably narrower than the real alloy's"], "caution": "Some of these results are doubtful; see the notes after them.", "electron_barrier_eV": 0.55, "hole_barrier_eV": 1.19, "hse06_band_gap_eV": 1.74, "interface_energy_J_per_m2": -0.81, "interface_energy_with_no_reservoir_J_per_m2": 0.44, "values_are": "means over the cells", "cells_without_a_result": 0, "barrier_standard_error_eV": 0.8, "barrier_standard_error_is": "from the difference between a cell's two interfaces", "chemical_potentials_against_the_elements_eV": {"Al": -0.79, "Ga": -0.45, "As": -0.45, "Y": -0.92, "Si": -0.92}, "cells": [{"contact_face": "(010)", "contact_strains_percent": [4.6, -6.4], "area_angstrom2": 64.5, "formula": "Al16As36Ga16Si16Y25", "electron_barrier_eV": 0.55, "hole_barrier_eV": 1.19, "interface_energy_J_per_m2": -0.81, "rough_electron_barriers_at_the_semiconductors_upper_and_lower_faces_from_the_field_in_its_middle_eV": [1.35, -0.25], "k_mesh": [4, 4, 1], "largest_force_eV_per_angstrom": 0.086, "relaxation_settled": true, "thickest_mixed_layer_angstrom": 2.8, "contact_atoms": 41, "contact_atoms_over_3.6_angstrom_from_the_semiconductors": 24, "structure_from_the_learned_potential": {"lattice_angstrom": [[8.029, 0.0, 0.0], [0.0, 8.029, 0.0], [2.023, 3.975, 38.473]], "species": ["Si", "Si", "Si", "Si", "Y", "Y", "Y", "Y", "Y", "Y", "Y", "Y", "As", "As", "As", "As", "Al", "Al", "Al", "Al", "As", "As", "As", "As", "Ga", "Ga", "Ga", "Ga", "As", "As", "As", "As", "Al", "Al", "Al", "Al", "As", "As", "As", "As", "Ga", "Ga", "Ga", "Ga", "As", "As", "As", "As", "Al", "Al", "Al", "Al", "As", "As", "As", "As", "Ga", "Ga", "Ga", "Ga", "As", "As", "As", "As", "Al", "Al", "Al", "Al", "As", "As", "As", "As", "Y", "Ga", "Ga", "Ga", "Ga", "As", "As", "As", "As", "Y", "Y", "Y", "Y", "Y", "Y", "Y", "Y", "Si", "Si", "Si", "Si", "Si", "Si", "Si", "Si", "Y", "Y", "Y", "Y", "Y", "Y", "Y", "Y", "Si", "Si", "Si", "Si"], "cartesian_positions_angstrom": [[4.027, 6.018, -15.299], [4.027, 2.003, -15.299], [8.042, 6.018, -15.302], [8.042, 2.003, -15.302], [2.019, 4.01, -14.595], [6.036, 8.025, -14.595], [6.036, 4.01, -14.595], [2.019, 8.025, -14.595], [4.024, 2.007, -12.374], [8.039, 6.022, -12.375], [4.024, 6.022, -12.374], [8.039, 2.007, -12.375], [6.031, 4.018, -11.555], [2.016, 4.018, -11.555], [2.016, 8.033, -11.555], [6.031, 8.033, -11.555], [2.016, 2.017, -9.939], [6.031, 2.017, -9.939], [6.031, 6.032, -9.939], [2.016, 6.032, -9.939], [4.022, 2.011, -8.556], [0.007, 2.011, -8.555], [4.022, 6.026, -8.556], [8.037, 6.026, -8.555], [8.032, 4.02, -7.095], [4.017, 4.019, -7.095], [4.017, 8.034, -7.095], [8.032, 8.034, -7.094], [6.025, 0.0, -5.696], [6.025, 4.015, -5.696], [2.01, 0.0, -5.696], [2.01, 4.015, -5.696], [6.022, 6.022, -4.256], [6.022, 2.007, -4.256], [2.007, 6.022, -4.256], [2.007, 2.007, -4.256], [0.0, 6.022, -2.844], [0.0, 2.007, -2.844], [4.015, 6.022, -2.844], [4.015, 2.007, -2.844], [0.0, 0.0, -1.422], [0.0, 4.015, -1.422], [4.015, 0.0, -1.422], [4.015, 4.015, -1.422], [6.022, 0.0, 0.0], [6.022, 4.015, 0.0], [2.007, 0.0, 0.0], [2.007, 4.015, 0.0], [6.022, 6.022, 1.411], [6.022, 2.007, 1.411], [2.007, 6.022, 1.411], [2.007, 2.007, 1.411], [0.0, 6.022, 2.822], [0.0, 2.007, 2.822], [4.015, 6.022, 2.822], [4.015, 2.007, 2.822], [0.0, 0.0, 4.245], [0.0, 4.015, 4.245], [4.015, 0.0, 4.245], [4.015, 4.015, 4.245], [6.023, -0.006, 5.675], [6.024, 4.009, 5.704], [2.007, -0.006, 5.657], [2.007, 4.008, 5.656], [2.004, 6.007, 7.053], [2.004, 2.01, 7.055], [6.025, 6.042, 7.117], [6.024, 1.975, 7.118], [3.979, 6.024, 8.535], [3.979, 1.982, 8.541], [0.033, 6.03, 8.545], [0.032, 1.981, 8.548], [1.996, -0.001, 9.932], [4.792, 8.01, 10.058], [4.028, 4.01, 10.054], [8.012, 4.011, 10.057], [7.232, 8.015, 10.087], [2.023, 6.045, 12.549], [2.023, 1.906, 12.551], [6.04, 5.957, 12.773], [6.04, 1.994, 12.778], [4.025, 3.975, 12.954], [0.027, 3.975, 12.957], [4.074, 7.989, 13.004], [-0.023, 7.99, 13.024], [2.031, 1.961, 15.488], [2.031, 5.984, 15.488], [6.045, 5.972, 15.58], [6.045, 1.972, 15.582], [0.044, 3.973, 16.238], [0.031, 7.987, 16.24], [4.029, 7.988, 16.241], [4.015, 3.973, 16.236], [2.033, 7.987, 17.775], [2.033, 3.972, 17.774], [6.048, 7.986, 17.824], [6.048, 3.972, 17.828], [0.036, 5.978, 18.557], [0.036, 1.964, 18.557], [4.034, 5.978, 18.556], [4.034, 1.965, 18.556], [2.034, 7.986, 20.84], [2.034, 3.971, 20.84], [6.049, 7.986, 20.849], [6.049, 3.971, 20.849], [0.028, 5.979, 21.591], [0.028, 1.964, 21.591], [4.038, 5.979, 21.591], [4.038, 1.964, 21.591]]}, "structure_relaxed_in_r2scan": {"lattice_angstrom": [[8.029, 0.0, 0.0], [0.0, 8.029, 0.0], [2.023, 3.972, 38.484]], "species": ["Si", "Si", "Si", "Si", "Y", "Y", "Y", "Y", "Y", "Y", "Y", "Y", "As", "As", "As", "As", "Al", "Al", "Al", "Al", "As", "As", "As", "As", "Ga", "Ga", "Ga", "Ga", "As", "As", "As", "As", "Al", "Al", "Al", "Al", "As", "As", "As", "As", "Ga", "Ga", "Ga", "Ga", "As", "As", "As", "As", "Al", "Al", "Al", "Al", "As", "As", "As", "As", "Ga", "Ga", "Ga", "Ga", "As", "As", "As", "As", "Al", "Al", "Al", "Al", "As", "As", "As", "As", "Y", "Ga", "Ga", "Ga", "Ga", "As", "As", "As", "As", "Y", "Y", "Y", "Y", "Y", "Y", "Y", "Y", "Si", "Si", "Si", "Si", "Si", "Si", "Si", "Si", "Y", "Y", "Y", "Y", "Y", "Y", "Y", "Y", "Si", "Si", "Si", "Si"], "cartesian_positions_angstrom": [[4.022, 6.025, -15.267], [4.022, 2.008, -15.267], [8.037, 6.024, -15.271], [8.037, 2.009, -15.271], [2.015, 4.017, -14.576], [6.03, 8.031, -14.575], [6.03, 4.017, -14.576], [2.015, 8.031, -14.576], [4.021, 2.008, -12.373], [8.036, 6.023, -12.377], [4.021, 6.023, -12.373], [8.036, 2.009, -12.377], [6.028, 4.015, -11.563], [2.013, 4.015, -11.563], [2.013, 8.03, -11.563], [6.029, 8.03, -11.563], [2.011, 2.008, -9.937], [6.028, 2.008, -9.937], [6.028, 6.023, -9.937], [2.011, 6.023, -9.937], [4.019, 2.009, -8.549], [0.004, 2.009, -8.547], [4.019, 6.023, -8.549], [8.033, 6.023, -8.547], [8.032, 4.016, -7.104], [4.017, 4.016, -7.106], [4.017, 8.031, -7.106], [8.032, 8.031, -7.104], [6.024, 0.0, -5.694], [6.024, 4.015, -5.694], [2.01, 0.0, -5.694], [2.01, 4.015, -5.694], [6.022, 6.022, -4.256], [6.022, 2.007, -4.256], [2.007, 6.022, -4.256], [2.007, 2.007, -4.256], [0.0, 6.022, -2.844], [0.0, 2.007, -2.844], [4.015, 6.022, -2.844], [4.015, 2.007, -2.844], [0.0, 0.0, -1.422], [0.0, 4.015, -1.422], [4.015, 0.0, -1.422], [4.015, 4.015, -1.422], [6.022, 0.0, 0.0], [6.022, 4.015, 0.0], [2.007, 0.0, 0.0], [2.007, 4.015, 0.0], [6.022, 6.022, 1.411], [6.022, 2.007, 1.411], [2.007, 6.022, 1.411], [2.007, 2.007, 1.411], [0.0, 6.022, 2.822], [0.0, 2.007, 2.822], [4.015, 6.022, 2.822], [4.015, 2.007, 2.822], [0.0, 0.0, 4.245], [0.0, 4.015, 4.245], [4.015, 0.0, 4.245], [4.015, 4.015, 4.245], [6.022, -0.005, 5.656], [6.022, 4.009, 5.676], [2.007, -0.006, 5.629], [2.007, 4.008, 5.63], [2.004, 6.006, 7.037], [2.004, 2.009, 7.039], [6.023, 6.037, 7.11], [6.023, 1.98, 7.111], [3.978, 6.042, 8.5], [3.979, 1.969, 8.502], [0.034, 6.045, 8.505], [0.034, 1.967, 8.506], [2.005, -0.011, 10.01], [4.801, 8.02, 10.031], [4.04, 4.007, 10.011], [8.024, 4.007, 10.011], [7.235, 8.02, 10.057], [2.026, 6.035, 12.608], [2.026, 1.923, 12.611], [6.042, 5.97, 12.837], [6.042, 1.989, 12.837], [4.036, 3.979, 12.904], [0.02, 3.978, 12.904], [4.08, 7.993, 12.97], [-0.022, 7.993, 12.993], [2.033, 1.967, 15.533], [2.033, 5.984, 15.533], [6.044, 5.978, 15.634], [6.044, 1.973, 15.634], [0.04, 3.976, 16.264], [0.036, 7.99, 16.256], [4.025, 7.99, 16.265], [4.02, 3.976, 16.267], [2.032, 7.989, 17.854], [2.031, 3.975, 17.861], [6.045, 7.989, 17.91], [6.046, 3.975, 17.914], [0.033, 5.983, 18.577], [0.033, 1.967, 18.576], [4.03, 5.983, 18.579], [4.03, 1.967, 18.579], [2.031, 7.989, 20.864], [2.033, 3.974, 20.864], [6.049, 7.989, 20.873], [6.048, 3.974, 20.873], [0.027, 5.982, 21.594], [0.027, 1.966, 21.594], [4.039, 5.982, 21.595], [4.039, 1.966, 21.594]]}}], "notes_on_the_results": {"notes": ["in cell 1 the two interfaces together are rich in the semiconductor's anions, as the search could choose among a face's endings and add atoms; a real contact with fewer to draw on could have another barrier", "at electron barriers under 0.18 eV the Fermi level is inside r²SCAN's own conduction band, whose electrons may hold the barrier up", "in its cell the two crystals have mixed, so the interface isn't abrupt: the barrier there is that of the mixed layer found, and not of the contact's own crystal and face, and the interface energy includes the heat of that reaction, as far as this thin cell and short search let it go", "the search could add or remove atoms at the chemical potentials given, as if from a reservoir, and the interface energy includes what that gained; had the two crystals been their only source, with pure elements left over or the alloy's proportions shifted, the same cells would give 0.44 J/m², or less if those elements reacted in turn", "along (001) this ordered alloy is a stack of pure planes, and the search tried only three of each face's four endings, so which parent compound's layer meets the contact, and a surplus of up to a plane, may come from that limit or from only a slight preference"]}, "run_times": ["structure search with the learned potential PET-MAD, 5 runs (103 to 141 atoms): 510 to 625 s each on 16 vCPUs (AMD EPYC).", "r²SCAN relaxation in our DFT code (109 atoms): 85 s on 16 vCPUs (Intel Xeon).", "r²SCAN single point in our DFT code (109 atoms): 617 s on 16 vCPUs (Intel Xeon)."]}